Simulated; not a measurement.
{"formula": "HoSe2", "space_group": "P4/nmm", "property": "orbital make-up of the electronic states", "method": {"name": "r²SCAN, with Löwdin's projections of the states", "program": "our DFT code", "known_error": "In our tests on 61 crystals, our DFT code and VASP agreed within 0.05 eV on a centre and 1 point on a share nine times in ten, but another choice of orbitals often changes a share by 10 to 60% of itself, and typically moves a centre by 0.1 eV, or by 0.3 for an early metal's d and 0.7 for a metal's p."}, "notes": ["Our DFT code projects the states on free atoms' orbitals, made orthogonal by Löwdin's method, and our own script averages over energy, so counts and shares are approximate.", "A shell's centre is the mean energy of the middle 80% of its filled states, over all its element's atoms, and its marks are the means around their 10% and 90% points. Its count includes its share of the bonds, so a formally empty shell has one too.", "Energies are from the Fermi level, and states are counted down to −17 eV. A shell may have gaps between its marks, so its centre is a mean and needn't be a level. Weight in a distant band can pull a mark far out, and the centre too.", "Densities of states are of both spins, and are converged to about 5%, except beside narrow peaks and in dips. Those at the Fermi level are averaged over about 0.1 eV, so beside a steep edge they take in its tail.", "The rest of the states lies in shells that aren't named, such as most elements' outer s, or in no orbital, as between the atoms. Most metals' empty p shells aren't projected on, so their neighbours' counts and shares take in part of that weight.", "The d shell of Ho is wide enough to take in part of the neighbours' states, so its weight in the filled states and at the Fermi level can be too high.", "These states are calculated without spin–orbit coupling, which would split Se 4p.", "The remaining notes are on the crystal's structure and ground state.", "A real form can lie above another if it is made at high pressure or temperature. DFT can also misrank two forms, as r²SCAN puts rutile above anatase, and hcp Co above bcc.", "Ho is calculated as trivalent, with its 4f electrons held in the core, so their moment and levels are left out. Its PAW file is pslibrary's, regenerated with an added f projector that was set by agreement with VASP."], "values": {"filled_shells": {"Ho 5d": {"electrons_per_atom": 1.9, "centre_eV": null, "lower_mark_eV": null, "upper_mark_eV": -2.0}, "Se 4p": {"electrons_per_atom": 4.5, "centre_eV": -3.55, "lower_mark_eV": -5.9, "upper_mark_eV": -1.6}}, "states_at_the_fermi_level_per_eV_per_atom": 0.13, "mean_states_per_eV_per_atom_in_ranges_from_the_fermi_level": {"−1.5 to 0 eV": 0.19, "−0.3 to 0 eV": 0.13, "0 to 0.3 eV": 0.14, "0 to 1.5 eV": 0.19}, "shares_at_the_fermi_level_percent": {"Se 4p": 83, "Ho 5d": 10, "the rest": 7}, "states_at_the_fermi_level_per_eV_per_atom_of_its_element": {"Ho 5d": 0.04, "Se 4p": 0.16}}, "structure": {"origin_choice": 2, "cell": {"a": 4.048, "c": 8.239}, "sites": [["Ho", "2c", 0.25, 0.25, 0.2731], ["Se", "2a", 0.75, 0.25, 0], ["Se", "2c", 0.25, 0.25, 0.6303]], "relaxed_in": "r²SCAN", "starting_structure": "a calculated one from the Materials Project"}, "ground_state": {"method": "r²SCAN", "program": "our DFT code", "energy_above_hull_meV_per_atom": 49, "magnetic_order_without_4f_moments": "none"}, "notes_on_the_results": {"notes": ["Part of Ho 5d lies far down, among the s bands, which pull its lower mark down to −13.1 eV, and can pull its centre too, which comes out at −4.52 eV, so neither is given as a value.", "Within 1.5 eV of the Fermi level the density of states, per eV and atom and averaged over about 0.1 eV, is highest (0.48) at the lower end of that range. Within 1.5 eV of the Fermi level it is lowest (0.13) at the Fermi level.", "The remaining notes are on the crystal's structure and ground state.", "Another structure of this formula, one built by analogy with a form of PmSe₂, in space group P2_1/c, lies 17 meV per atom below the crystal."]}, "run_times": {"this_property": ["Our DFT code, r²SCAN single point with density of states (6 atoms, 405 k-points, 2,048-point k-mesh for the density of states): 29 s on 4 vCPUs (AMD EPYC)."]}}